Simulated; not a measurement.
{"formula": "TlNi(CO3)2", "space_group": "R-3", "property": "effective masses", "method": {"name": "r²SCAN+U without spin–orbit coupling or phonons, as the bare bands' conductivity masses, averaged over each edge's carriers at 300 K", "program": "The DFT code and BoltzTraP2 26.3.1"}, "notes": ["A carrier's mass is the harmonic mean over directions.", "The distance to the next band is the least at one k-point, among the states within 0.1 eV of the edge.", "The masses are averaged over magnetic domains.", "The moments are held in their order, which a real crystal may have lost at 300 K. Another order, even of nearly the same energy, can halve or double a heavy mass.", "These masses can depend strongly on the U, and with the same U two codes differed by a quarter in one of our tests. Real carriers in such a crystal may hop as small polarons, which are left out.", "The remaining notes are on the crystal's structure and ground state.", "In our tests on oxides of divalent Mn or Ni, the gap in r²SCAN with a U was mostly too narrow, by up to 1.8 eV.", "r²SCAN+U can choose the wrong magnetic order, or give one to a crystal that really has none."], "caution": "Some of these results are doubtful; see the notes after them.", "values": {"electron_mass_mₑ": 2.8, "electron_masses_by_direction_mₑ": {"in the ab plane": 2.1, "along c": 7.8}, "electron_density_of_states_mass_mₑ": 4.5, "effective_density_of_conduction_states_at_300_K_per_cm3": 2.4e+20, "distance_to_the_next_conduction_band_of_its_spin_eV": 2.67, "hole_mass_mₑ": 6.3, "hole_masses_by_direction_mₑ": {"in the ab plane": 5.5, "along c": 9.1}, "hole_density_of_states_mass_mₑ": 6.6, "effective_density_of_valence_states_at_300_K_per_cm3": 4.2e+20, "distance_to_the_next_valence_band_of_its_spin_eV": 1.13}, "structure": {"cell": {"a": 4.865, "c": 16.452}, "sites": [["Tl", "3a", 0, 0, 0], ["Ni", "3b", 0, 0, 0.5], ["C", "6c", 0, 0, 0.2377], ["O", "18f", 0.0461, 0.2843, 0.2393]], "relaxed_in": "r²SCAN+U (U = 2.4 eV on Ni)", "starting_structure": "a calculated one from the Alexandria database"}, "ground_state": {"method": "r²SCAN+U", "program": "dft", "energy_above_hull_meV_per_atom": 64, "magnetic_order": "antiferromagnetic"}, "notes_on_the_results": {"notes": ["The gap of these bands, 0.19 eV, is well under HSE06's, 0.88, but HSE06 can overstate the gaps of such compounds, so either may be the nearer.", "The real crystal may be a metal, without these band edges.", "The magnetic cell is twice as large as the crystal's primitive cell. That folds the bands, so the next band can be the same one, brought from another wavevector.", "The remaining notes are on the crystal's structure and ground state.", "In its magnetic order, a distortion strains the crystal by up to 0.5% and shifts atoms by up to 0.01 Å, which is averaged out in the structure that is given."], "on_the_method": {"known_error": "We have no test on magnets or on bands as narrow as its holes', whose masses depend strongly on the functional and the U, and whose real carriers often hop as small polarons."}}, "run_times": {"this_property": ["r²SCAN+U single point with band energies, 6 runs (20 atoms, 160 k-points, spin-polarised): from 9 s (bands at 1 k-point) to 58 s (bands at 320 k-points) on 16 vCPUs, summing to 3.9 min.", "BoltzTraP2, band interpolation and Boltzmann transport (20 atoms, 4 bands, 518 irreducible k-points): 8 s on 4 vCPUs (Intel Xeon).", "Together these used 62 vCPU-minutes."]}}